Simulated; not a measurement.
{"formula": "Ca2Au3Al4Sn", "space_group": "P-4m2", "property": "relaxed structure and formation energy", "method": {"name": "r²SCAN", "program": "our DFT code", "known_error": "On alloys and other crystals with few anions or none in our tests, it missed measured formation enthalpies by 0.05 eV per atom and volumes by 1.5% on average. Its competing phases and elements may have used any of our builds. Put on one zero, their energies agreed within 0.13 meV per atom in nine of ten, but about one magnetic run in fifty ended in another state."}, "notes": ["A learned potential took the relaxation's first steps, and DFT finished it. No distortion of lower symmetry was looked for, except any that an order of spins or orbitals brings, so the crystal may be unstable against one.", "The values with spin–orbit coupling rest on a further run, with no atom moved. All the others leave it out. In our tests on six compounds, our DFT code and VASP differed by 0.01 eV per atom on average in the coupling's effect on the formation energy.", "The hull is built from a list of measured and predicted phases of these elements, in the same method. Most of those were relaxed by a learned potential and then loosely by DFT, which in a few left the potential's cell as it was.", "In our tests the cohesive energies of 22 transition metals missed by 0.4 eV per atom on average, and a compound carries its elements' errors in proportion.", "The states at the Fermi level are averaged over about 0.1 eV.", "A label such as Au1 counts that element's sites, in the structure's order.", "The formation energy is relative to fcc Ca, fcc Au, fcc Al and grey Sn.", "Our list of phases has no other structure of this formula, so none was compared.", "r²SCAN puts grey tin, the reference for Sn, about 0.1 eV per atom too far below white tin, the metal (against the real difference in Mehl et al., arXiv:2010.07168). So a metal's formation energy can be about 0.1 eV too high for each Sn atom, as our fit to measured intermetallics also finds, with a wide scatter. That changes its energy above the hull only where elemental Sn is a competing phase."], "structure": {"cell": {"a": 4.359, "c": 10.977}, "sites": [["Ca", "2g", 0, 0.5, 0.2582], ["Au", "1a", 0, 0, 0], ["Au", "2g", 0, 0.5, 0.6269], ["Al", "1c", 0.5, 0.5, 0.5], ["Al", "1d", 0, 0, 0.5], ["Al", "2g", 0, 0.5, 0.8516], ["Sn", "1b", 0.5, 0.5, 0]], "relaxed_in": "r²SCAN", "before_relaxation": {"source": "a calculated one from the Alexandria database", "space_group": "P-4m2", "cell": {"a": 4.343, "c": 11.27}, "sites": [["Ca", "2g", 0, 0.5, 0.2591], ["Au", "1a", 0, 0, 0], ["Au", "2g", 0, 0.5, 0.6288], ["Al", "1c", 0.5, 0.5, 0.5], ["Al", "1d", 0, 0, 0.5], ["Al", "2g", 0, 0.5, 0.8502], ["Sn", "1b", 0.5, 0.5, 0]]}}, "values": {"formation_energy_eV_per_atom": -0.595, "energy_above_hull_meV_per_atom": 58, "cohesive_energy_eV_per_atom": 3.8, "band_gap_eV": 0.0, "states_at_fermi_level_per_eV_per_atom": 0.38, "unenhanced_sommerfeld_coefficient_mJ_per_K2_per_mol_of_atoms": 0.91, "density_g_per_cm3": 7.15, "volume_Å3_per_atom": 20.86, "magnetic_order": "none", "formation_energy_with_spin_orbit_eV_per_atom": -0.619, "band_gap_with_spin_orbit_eV": 0.0, "states_at_fermi_level_with_spin_orbit_per_eV_per_atom": 0.38, "dimensions_of_bonding": 3, "is_polar": false, "nearest_neighbours_Å": {"Au–Al": 2.47, "Al–Sn": 2.72, "Ca–Al": 3.31}, "neighbours": {"Ca": "8 Al (4 at 3.31 and 4 at 3.43 Å), 6 Au (4 at 3.33 and 2 at 3.58 Å) and 2 Sn at 3.58 Å", "Au1": "4 Al at 2.72 Å, 4 Sn at 3.08 Å and 4 Ca at 3.58 Å [distorted cuboctahedron]", "Au2": "5 Al (1 at 2.47 and 4 at 2.59 Å) and 4 Ca at 3.33 Å", "Al1 and Al2": "4 Au at 2.59 Å, 4 Al at 3.08 Å and 4 Ca at 3.43 Å [distorted cuboctahedron]", "Al3": "3 Au (1 at 2.47 and 2 at 2.72 Å), 2 Sn at 2.72 Å and 4 Ca at 3.31 Å", "Sn": "4 Al at 2.72 Å, 4 Au at 3.08 Å and 4 Ca at 3.58 Å [distorted cuboctahedron]"}, "lowest_mixture_of_other_formulas": [{"formula": "Ca4Au9Al13", "space_group": "P-6m2", "share_of_atoms": 0.65, "formation_energy_eV_per_atom": -0.639, "structure_is_by_analogy": true}, {"formula": "CaSn", "space_group": "Cmcm", "share_of_atoms": 0.125, "formation_energy_eV_per_atom": -0.75, "structure_is_from": "the Materials Project"}, {"formula": "AuAl2", "space_group": "Fm-3m", "share_of_atoms": 0.113, "formation_energy_eV_per_atom": -0.483, "structure_is_from": "the Materials Project"}, {"formula": "CaAuSn", "space_group": "Pnma", "share_of_atoms": 0.113, "formation_energy_eV_per_atom": -0.802, "structure_is_from": "the Materials Project"}], "energy_above_that_mixture_meV_per_atom": 58}, "notes_on_the_results": {"notes": ["No lower state came from starting with parallel spins."]}, "run_times": {"relaxation_and_ground_state": ["The learned potential PET-MAD, first guess at the structure, which DFT may not use (10 atoms): 12 s on 4 vCPUs (AMD EPYC).", "Our DFT code, r²SCAN single point, 5 runs (10 atoms): from 10 s (144 k-points, light settings) to 24 s (432 k-points) on 4 vCPUs (AMD EPYC), summing to 87 s.", "Our DFT code, r²SCAN relaxation, 2 runs (10 atoms): 13 s (196 k-points, 6 steps) and 18 s (432 k-points, 5 steps) on 16 vCPUs (AMD EPYC).", "Our DFT code, r²SCAN single point with band energies (10 atoms, 256 k-points, bands at 121 k-points): 15 s on 16 vCPUs (AMD EPYC).", "Our DFT code, r²SCAN single point with density of states (10 atoms, 147 k-points, 1,176-point k-mesh for the density of states): 12 s on 16 vCPUs (AMD EPYC).", "Our DFT code, r²SCAN+SOC single point with density of states (10 atoms, 147 k-points, 1,176-point k-mesh for the density of states): 34 s on 16 vCPUs (AMD EPYC).", "Together these used 31 vCPU-minutes."]}}